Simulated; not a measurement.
{"formula": "ScMgPdZn", "space_group": "F-43m", "property": "Bader charges", "method": {"name": "r²SCAN, with Bader's analysis of the density", "program": "our DFT code", "known_error": "In our tests on over 100 crystals, our DFT code's and VASP's mean charges of an element differed by 0.01 e in the median, and by about 0.3 e at most, in perchlorates, where our DFT code's match a calculation with all the electrons."}, "notes": ["A Bader charge is not an oxidation state: in a salt it's usually smaller, and in an alloy it also counts how the atoms share the space.", "Our own script averages the atoms' charges, and gives any maximum of the density on a bond between two like atoms of a non-metal or metalloid to those atoms.", "Electrons between the atoms, as in an electride, count as an atom's unless the density has a maximum there."], "structure": {"cell": {"a": 6.503}, "sites": [["Sc", "4a", 0, 0, 0], ["Mg", "4b", 0.5, 0.5, 0.5], ["Pd", "4c", 0.25, 0.25, 0.25], ["Zn", "4d", 0.75, 0.75, 0.75]], "relaxed_in": "r²SCAN", "starting_structure": "a calculated one from the Open Quantum Materials Database"}, "values": {"mean_charges_e": {"Sc": 1.53, "Mg": 1.55, "Pd": -1.98, "Zn": -1.11}, "mean_basin_volumes_Å3": {"Sc": 11.3, "Mg": 6.0, "Pd": 28.7, "Zn": 22.8}}, "ground_state": {"method": "r²SCAN", "program": "our DFT code", "energy_above_hull_meV_per_atom": 18, "magnetic_order": "none"}, "run_times": {"this_property": ["Our DFT code, r²SCAN single point with Bader charges (4 atoms, 15×15×15 k-mesh): 13 s on 4 vCPUs (AMD EPYC)."]}}